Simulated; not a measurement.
{"formula": "LaTaON2", "space_group": "P1", "property": "band gap", "method": {"name": "HSE06, without phonons or spin–orbit coupling, but for the values that name the coupling", "program": "dft", "known_error": "In our tests on 25 oxides of early transition metals to which it gave 2 to 4 eV, HSE06 missed the measured gap, mostly an edge of absorption, by 0.4 eV on average, and was usually too wide."}, "notes": ["The change that spin–orbit coupling makes to the gap is from HSE06 made self-consistent with it."], "caution": "The crystal's structure or ground state is in some doubt; see the notes after the results.", "values": {"band_gap_eV": 2.27, "gap_type": "direct", "valence_top_at": "Γ", "conduction_bottom_at": "Γ", "least_direct_gap_eV": 2.27, "band_gap_with_spin_orbit_eV": 2.24, "least_direct_gap_with_spin_orbit_eV": 2.24}, "measured": ["Measured on LaTaN2O (alloy, Imma): band gap 2.0 eV (optical measurement).", "Measured on LaTaON2 (perovskite): optical gap 2.0 eV (powder, from absorption onset wavelength, diffuse reflectance).", "Measured on LaTaON2 (perovskite): optical gap 2.0 eV (powder, 298 K, diffuse reflectance onset).", "Measured on LaTaON2 (phase not stated): optical gap 2.0 eV (powder, diffuse reflectance onset)."], "structure": {"cell": {"a": 5.764, "b": 9.883, "c": 9.885, "alpha": 108.97, "beta": 90.03, "gamma": 90.04}, "sites": [["La", "1a", 0, 0, 0], ["La", "1a", 0.0024, 0.5029, 0.5033], ["La", "1a", 0.4836, 0.7467, 0.745], ["La", "1a", 0.4877, 0.2481, 0.2481], ["La", "1a", 0.4984, 0.4823, 0.9823], ["La", "1a", 0.5035, 0.9808, 0.4809], ["La", "1a", 0.9838, 0.234, 0.7333], ["La", "1a", 0.9869, 0.7385, 0.2375], ["Ta", "1a", 0.0036, 0.3776, 0.1215], ["Ta", "1a", 0.0071, 0.1151, 0.3694], ["Ta", "1a", 0.0065, 0.8656, 0.6061], ["Ta", "1a", 0.474, 0.1131, 0.872], ["Ta", "1a", 0.5042, 0.3621, 0.6047], ["Ta", "1a", 0.5064, 0.611, 0.3667], ["Ta", "1a", 0.5059, 0.8756, 0.1174], ["Ta", "1a", 0.9737, 0.612, 0.872], ["O", "1a", 0.2195, 0.7739, 0.9666], ["O", "1a", 0.252, 0.5351, 0.7283], ["O", "1a", 0.4013, 0.7437, 0.2345], ["O", "1a", 0.4048, 0.2597, 0.7489], ["O", "1a", 0.7157, 0.0161, 0.7074], ["O", "1a", 0.7541, 0.2535, 0.9483], ["O", "1a", 0.9011, 0.2314, 0.2217], ["O", "1a", 0.9049, 0.747, 0.7366], ["N", "1a", 0.057, 0.9985, 0.4926], ["N", "1a", 0.0614, 0.4971, 0.9909], ["N", "1a", 0.2098, 0.2773, 0.4809], ["N", "1a", 0.2102, 0.4823, 0.2694], ["N", "1a", 0.2207, 0.9862, 0.7662], ["N", "1a", 0.2442, 0.0184, 0.2228], ["N", "1a", 0.2471, 0.7348, 0.5146], ["N", "1a", 0.2566, 0.2334, 0.0173], ["N", "1a", 0.5562, 0.4927, 0.4879], ["N", "1a", 0.5625, 0.9901, 0.9827], ["N", "1a", 0.7102, 0.4984, 0.205], ["N", "1a", 0.7115, 0.2157, 0.4969], ["N", "1a", 0.7217, 0.7154, 0.9996], ["N", "1a", 0.7447, 0.7587, 0.461], ["N", "1a", 0.7445, 0.965, 0.2507], ["N", "1a", 0.7568, 0.4678, 0.7479]], "relaxed_in": "r²SCAN", "starting_structure": "a calculated one from the Open Quantum Materials Database"}, "ground_state": {"method": "r²SCAN", "program": "dft", "energy_above_hull_meV_per_atom": 0, "band_gap_eV": 1.68, "band_gap_with_spin_orbit_eV": 1.64, "magnetic_order": "none"}, "notes_on_the_results": {"notes": ["The remaining notes are on the crystal's structure and ground state.", "Learned potentials relaxed some other structures of this formula and put them higher, and DFT didn't calculate them, so one may still be lower."]}, "run_times": {"this_property": ["HSE06 single point with band energies (40 atoms, 16 k-points, bands at 2 k-points): 1.7 min on 32 vCPUs (Intel Xeon).", "HSE06 single point (40 atoms, 8 k-points): 48 s on 16 vCPUs (Intel Xeon).", "HSE06+SOC single point (40 atoms, 8 k-points): 4.5 min on 32 vCPUs (Intel Xeon).", "Together these used 3.5 vCPU-hours."]}}